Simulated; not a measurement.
{"film": "amorphous GeSe₂", "gas": "NH₃", "bond": "Se–Se", "reaction": "Se–Se + NH₃ → Se–NH₂ + H–Se", "method": "Plane-wave PAW DFT in VASP 6.6.1, at Γ, in fixed periodic cells with one molecule and no spin. The learned potential PET-MAD, with D3(BJ), proposed paths from each bond's roomiest sides, chose the bonds that DFT repeats, and chose the optimiser's steps. r²SCAN+rVV10 converged every minimum and saddle on its own forces at 400 eV, and relaxed down both sides of each saddle. Vibrations, and the energies that an outcome or a doubt quotes, are also at those settings. The other energies are single points at those structures, at 600 eV and with harder PAW datasets for most non-metals, in r²SCAN+rVV10, r²SCAN, rev-vdW-DF2 and PBE0-D3(BJ), of which the last three may prefer other structures. The top and the products were also tried as a triplet and with opposed spins, in r²SCAN+rVV10.", "cells": "The film is modelled by 6 periodic cells, with no surface, which were chosen from 10 for a low energy and a wide gap. First a learned NEP potential quenched them from the melt at a median of about 0.5 K/ps under 0.3 GPa, and the learned PET-MAD-S 1.6 annealed those. r²SCAN, in an earlier build of our DFT code, then aged each by keeping whichever of over 100 local disturbances lowered it, and r²SCAN+rVV10 relaxed it to zero stress. This record uses 5 of them, with their atoms relaxed again in VASP.", "atoms_in_a_cell": {"Ge": 34, "Se": 68}, "check_against_measurements": "These reactions missed our check against the literature, which is thin, and covers only H₂O and H₂ at Si–O, Ge–O, Si–Si and Si–N. With zero-point energies, r²SCAN+rVV10's lowest energies of reaction were 0.5 to 1.6 eV under four measured enthalpies, in silica, a sodium silicate and amorphous silicon, with one sign right. That mean error of 1.1 eV, or 530% of their size, misses both our first mark of 35% and the looser 0.3 eV that replaced it. Looking afterwards, we found each measured value between our lowest and typical ones, so these quickly made cells' most strained bonds are probably weaker than those that such measurements see. Only two of three measured orders were right, as H₂ came out harder to free from silicon than from its nitride. Two barriers met their mark of 25% on average, which says little: H₂'s release from silicon was 36% too high, and SiO₂'s typical barrier for H₂O matched a value that a model only extrapolates from the growth of cracks.", "known_errors": "In 14 such reactions of small molecules, all four functionals put the top too low against CCSD(T), by 0.16 to 0.23 eV on average (12 to 18%). So their agreement doesn't bound the error, and a rate may be 10³ to 10⁴ times too high at 25 °C, though tunnelling would raise the true one. Their energies of reaction were 0.03 to 0.05 eV off (4 to 8%). At 26 bonds in films, none of them a sulphide or selenide, our second DFT code agreed in r²SCAN+rVV10 to about 0.01 eV (1 to 2%). So did a 2×2×2 mesh, but for In₂O₃ and silicon's Si–Si, where it was 0.05 to 0.08 eV higher (3 to 13%). The search can miss the molecule's lowest pose near a bond, which leaves a barrier too low. The rest is by the learned potential. In a cell twice as wide, tops moved by 0.05 eV on average (3%) and products by 0.08 eV (13%), mostly down. The choice of random bonds leaves a typical value unsure by about 0.2 eV (11% of a top, and 27% of an energy of reaction), and a lowest value depends on these cells' few most strained bonds. In eight cases of silicon's compounds with no metal, a search with twice the effort moved no lowest or median top or energy of reaction by over 0.07 eV (7% of their mean size).", "definitions": "The molecule H–Y splits across one of the film's bonds M–X, to give M–Y and X–H. Here M is Se, X is Se, and Y is the molecule's N. Energies over the free gas include the strain of making room in a cell of fixed volume, which a surface would spare, and which can outweigh the bonds' own energies in a dense film or for a large molecule. The molecule reacts alone, inside the film. A second molecule, a surface, a charge or a radical can lower the barrier greatly. Other reactions, as where H goes to an atom that isn't bonded to M, weren't searched, and may be easier or end lower. These products too may lie lower once they have moved further apart. The top is the path's highest saddle, and the barrier counts from the lowest minimum found before it, which is usually the intact molecule near the bond or bound to M. Its way through the film to that minimum isn't included, and may be the slower step. The potential also proposed other forms of the molecule and of the products near the path's two ends, and the ways between those and the path weren't followed. The energy of reaction is that of the products' lowest form found. Where the film relaxed lower once the gas was taken away, energies count from that. Rates are for one bond, by harmonic transition-state theory, with no tunnelling or back reaction. Only the molecule, M, X and X's own H vibrate, none more softly than 60 cm⁻¹. A prefactor goes with the barrier as given, and so holds the zero-point term. The rate at 1 bar is the rate once there times the chance that a molecule is there, in equilibrium with an ideal gas, and free energies have each gas at 1 bar. The film needn't last at these temperatures.", "search": "The cells have 32 such bonds, counting each from both ends. The potential searched 30 at random, and 2 more whose tops or products were their cell's lowest in a quicker look at the rest. At the random ones it found a saddle at 15, other bonds reacting too or instead at 11 and products that didn't last at 4. Those counts aren't DFT's. At each bond with a barrier the potential then tried eight more poses of the intact molecule, and any in which the film had moved far or settled was passed over. DFT relaxed the lowest if it looked likely to add at least 0.08 eV and a tenth to the barrier, beyond any lasting change of the film at the path's start. ", "summary_eV": {"the lowest top over the free gas": {"note": "None is given, as at a bond that DFT didn't try or didn't finish the potential puts the path 0.4 eV or more under DFT's lowest. Of the 4 bonds studied, the molecule gives products that would hardly last at 1."}, "the barrier at the bond with the lowest top": {"note": "None is given, as at a bond that DFT didn't try or didn't finish the potential puts the path 0.4 eV or more under DFT's lowest. Of the 4 bonds studied, the molecule gives products that would hardly last at 1."}, "the lowest energy of reaction": {"r²SCAN+rVV10": 0.63, "r²SCAN": 0.85, "rev-vdW-DF2": 0.73, "PBE0-D3(BJ)": 0.58}, "a typical top over the free gas": {"r²SCAN+rVV10": 1.47, "r²SCAN": 1.7, "rev-vdW-DF2": 1.45, "PBE0-D3(BJ)": 1.47, "note": "It's over 3 bonds. The potential found a path of this reaction's own at only 15 of 30 random bonds. A doubt at one of them: The path's stretches weren't all joined by saddles' own descents, so it may have a further hump. A doubt at one of them: The path's stretches weren't all joined by saddles' own descents, so it may have a further hump. The path's own end is only 0.06 eV under its top, so the way on to the products' lowest form may pass higher. A doubt at one of them: With the gas taken from the path's start, the film relaxes to a form 0.52 eV over its first, so energies over the bare film may be too high by as much, and the barrier off by as much."}, "a typical barrier": {"r²SCAN+rVV10": 1.69, "r²SCAN": 1.68, "rev-vdW-DF2": 1.68, "PBE0-D3(BJ)": 1.65, "note": "It's over 3 bonds. The potential found a path of this reaction's own at only 15 of 30 random bonds. A doubt at one of them: The path's stretches weren't all joined by saddles' own descents, so it may have a further hump. A doubt at one of them: The path's stretches weren't all joined by saddles' own descents, so it may have a further hump. The path's own end is only 0.06 eV under its top, so the way on to the products' lowest form may pass higher. A doubt at one of them: With the gas taken from the path's start, the film relaxes to a form 0.52 eV over its first, so energies over the bare film may be too high by as much, and the barrier off by as much."}, "a typical energy of reaction": {"r²SCAN+rVV10": 1.26, "r²SCAN": 1.49, "rev-vdW-DF2": 1.24, "PBE0-D3(BJ)": 1.27, "note": "It's over 3 bonds. The potential found a path of this reaction's own at only 15 of 30 random bonds. A doubt at one of them: With the gas taken from the path's start, the film relaxes to a form 0.52 eV over its first, so energies over the bare film may be too high by as much, and the barrier off by as much."}}, "methods_agree_on": {"the sign of the lowest energy of reaction": true, "the sign of a typical energy of reaction": true, "the order of the bonds' tops": false, "the order of their energies of reaction": true}, "bonds": [{"cell": 1, "atoms_M_and_X": [42, 64], "chosen_for": "a low top", "outcome": "r²SCAN+rVV10's search for the path failed here. The search hadn't ended after 86 DFT calculations. A separate relaxation, from the potential's products, did converge, and only those products are given.", "over_the_free_gas_and_the_bare_film_eV": {"products": {"r²SCAN+rVV10": 0.63, "r²SCAN": 0.85, "rev-vdW-DF2": 0.73, "PBE0-D3(BJ)": 0.58}}, "r²SCAN+rVV10": {"zero-point_energies_to_add_eV": {"products": -0.03}, "bare_film": {"M's_neighbours_Å": "Se 2.35, Ge 2.41", "X's_neighbours_Å": "Se 2.35, Ge 2.42", "angles_at_X_from_M_degrees": [100], "distances_Å": {"M–X": 2.35}, "Bader_charges": {"M": -0.21, "X": -0.21}, "gap_at_Γ_eV": {"r²SCAN+rVV10": 1.29, "PBE0-D3(BJ)": 2.59}}, "products": {"distances_Å": {"M–X": 3.53, "M–Y": 1.86, "Y–H": 5.83, "X–H": 1.48}, "Bader_charges": {"M": 0.18, "X": -0.2, "Y": -1.16, "H": -0.04}, "Y's_neighbours_Å": "H 1.02, H 1.02, Se 1.86", "gap_at_Γ_eV": {"r²SCAN+rVV10": 1.33, "PBE0-D3(BJ)": 2.64}}, "atoms_about_M_in_the_products_Å": "Se(M) 0.00 0.00 0.00; N(Y) -0.86 -1.20 -1.13; Ge -1.21 1.97 -0.64; H -0.74 -0.92 -2.10; H -1.86 -1.25 -0.92; Se(X) 2.27 2.27 1.45; H(H) 3.41 1.42 1.85; Se 4.47 -0.55 0.03; Ge 1.79 2.77 3.73", "rates": {"25 °C": {"free_energy_of_reaction_eV": 1.01}, "400 °C": {"free_energy_of_reaction_eV": 1.54}, "900 °C": {"free_energy_of_reaction_eV": 2.17}}}}, {"cell": 1, "atoms_M_and_X": [62, 82], "chosen_for": "being typical", "no_result": "r²SCAN+rVV10 gave no result here. The search hadn't ended after 97 DFT calculations."}, {"cell": 2, "atoms_M_and_X": [68, 55], "chosen_for": "being typical", "outcome": "The path has one saddle. The barrier counts from another minimum of the molecule's, which lies 0.16 eV under the path's start.", "over_the_free_gas_and_the_bare_film_eV": {"before the top": {"r²SCAN+rVV10": -0.44, "r²SCAN": -0.21, "rev-vdW-DF2": -0.42, "PBE0-D3(BJ)": -0.44}, "top": {"r²SCAN+rVV10": 1.69, "r²SCAN": 1.93, "rev-vdW-DF2": 1.67, "PBE0-D3(BJ)": 1.69}, "products": {"r²SCAN+rVV10": 1.4, "r²SCAN": 1.63, "rev-vdW-DF2": 1.3, "PBE0-D3(BJ)": 1.48}}, "barrier_eV": {"r²SCAN+rVV10": 2.14, "r²SCAN": 2.14, "rev-vdW-DF2": 2.09, "PBE0-D3(BJ)": 2.13}, "r²SCAN+rVV10": {"zero-point_energies_to_add_eV": {"before the top": 0.07, "top": -0.04, "products": -0.03}, "top's_imaginary_wavenumber_with_the_rest_of_the_film_held_per_cm": 137, "bare_film": {"M's_neighbours_Å": "Se 2.34, Ge 2.40", "X's_neighbours_Å": "Se 2.34, Ge 2.39", "angles_at_X_from_M_degrees": [102], "distances_Å": {"M–X": 2.34}, "Bader_charges": {"M": -0.22, "X": -0.22}, "gap_at_Γ_eV": {"r²SCAN+rVV10": 1.28, "PBE0-D3(BJ)": 2.39}}, "before the top": {"distances_Å": {"M–X": 2.33, "M–Y": 3.52, "Y–H": 1.02, "X–H": 5.26}, "Bader_charges": {"M": -0.24, "X": -0.21, "Y": -1.22, "H": 0.41}, "Y's_neighbours_Å": "H 1.02, H 1.02, H 1.02", "gap_at_Γ_eV": {"r²SCAN+rVV10": 1.29, "PBE0-D3(BJ)": 2.4}}, "top": {"distances_Å": {"M–X": 3.42, "M–Y": 1.91, "Y–H": 1.97, "X–H": 1.49}, "Bader_charges": {"M": 0.09, "X": -0.21, "Y": -1.12, "H": 0.01}, "gap_at_Γ_eV": {"r²SCAN+rVV10": 1.21, "PBE0-D3(BJ)": 2.35}}, "products": {"distances_Å": {"M–X": 3.09, "M–Y": 1.88, "Y–H": 4.94, "X–H": 1.5}, "Bader_charges": {"M": 0.13, "X": -0.17, "Y": -1.15, "H": -0.02}, "Y's_neighbours_Å": "H 1.02, H 1.02, Se 1.88", "gap_at_Γ_eV": {"r²SCAN+rVV10": 1.2, "PBE0-D3(BJ)": 2.31}}, "atoms_about_M_at_the_top_Å": "Se(M) 0.00 0.00 0.00; N(Y) -0.93 0.16 1.66; H -0.35 -0.37 2.32; Ge -1.44 1.37 -1.40; H -0.87 1.14 1.96; H(H) -1.94 -1.43 1.07; Se(X) -2.65 -2.16 -0.02; Ge -4.52 -1.40 1.13", "rates": {"25 °C": {"log10_prefactor_per_s": 14.1, "log10_rate_once_there_per_s": -22.0, "log10_rate_at_1_bar_per_s": -22.8, "its_range_over_the_methods": [-26.6, -22.3], "free_energy_of_reaction_eV": 1.8}, "400 °C": {"log10_prefactor_per_s": 13.0, "log10_rate_once_there_per_s": -3.0, "log10_rate_at_1_bar_per_s": -7.1, "its_range_over_the_methods": [-8.8, -6.9], "free_energy_of_reaction_eV": 2.36}, "900 °C": {"log10_prefactor_per_s": 12.7, "log10_rate_once_there_per_s": 3.5, "log10_rate_at_1_bar_per_s": -1.5, "its_range_over_the_methods": [-2.5, -1.4], "free_energy_of_reaction_eV": 3.03}}}, "doubts": ["Some of these results are doubtful; see the notes after them."], "notes_on_the_results": {"doubts": ["The path's stretches weren't all joined by saddles' own descents, so it may have a further hump."]}}, {"cell": 2, "atoms_M_and_X": [72, 41], "chosen_for": "a low top", "no_result": "r²SCAN+rVV10 gave no result here. The search hadn't ended after 111 DFT calculations."}, {"cell": 4, "atoms_M_and_X": [43, 74], "chosen_for": "a low top and low products", "outcome": "The path has 2 saddles.", "over_the_free_gas_and_the_bare_film_eV": {"before the top": {"r²SCAN+rVV10": -0.52, "r²SCAN": -0.29, "rev-vdW-DF2": -0.49, "PBE0-D3(BJ)": -0.52}, "top": {"r²SCAN+rVV10": 0.84, "r²SCAN": 1.06, "rev-vdW-DF2": 0.91, "PBE0-D3(BJ)": 0.82}, "products": {"r²SCAN+rVV10": 0.84, "r²SCAN": 1.06, "rev-vdW-DF2": 0.9, "PBE0-D3(BJ)": 0.82}}, "barrier_eV": {"r²SCAN+rVV10": 1.36, "r²SCAN": 1.36, "rev-vdW-DF2": 1.4, "PBE0-D3(BJ)": 1.33}, "r²SCAN+rVV10": {"zero-point_energies_to_add_eV": {"before the top": 0.06, "top": -0.03, "products": -0.03}, "top's_imaginary_wavenumber_with_the_rest_of_the_film_held_per_cm": 32, "each_step's_start,_saddle_and_end_over_the_path's_start,_at_the_search's_settings,_eV": [[0.0, 0.96, 0.32], [0.3, 1.36, 1.35]], "bare_film": {"M's_neighbours_Å": "Se 2.34, Ge 2.43", "X's_neighbours_Å": "Se 2.34, Ge 2.38", "angles_at_X_from_M_degrees": [105], "distances_Å": {"M–X": 2.34}, "Bader_charges": {"M": -0.25, "X": -0.2}, "gap_at_Γ_eV": {"r²SCAN+rVV10": 1.17, "PBE0-D3(BJ)": 2.36}}, "before the top": {"distances_Å": {"M–X": 2.38, "M–Y": 2.73, "Y–H": 1.02, "X–H": 5.29}, "Bader_charges": {"M": -0.16, "X": -0.26, "Y": -1.21, "H": 0.42}, "Y's_neighbours_Å": "H 1.02, H 1.02, H 1.02", "gap_at_Γ_eV": {"r²SCAN+rVV10": 1.14, "PBE0-D3(BJ)": 2.33}}, "top": {"distances_Å": {"M–X": 3.96, "M–Y": 1.87, "Y–H": 2.51, "X–H": 1.48}, "Bader_charges": {"M": 0.09, "X": -0.14, "Y": -1.13, "H": -0.05}, "gap_at_Γ_eV": {"r²SCAN+rVV10": 1.04, "PBE0-D3(BJ)": 2.18}}, "products": {"distances_Å": {"M–X": 3.99, "M–Y": 1.87, "Y–H": 2.57, "X–H": 1.48}, "Bader_charges": {"M": 0.1, "X": -0.15, "Y": -1.13, "H": -0.05}, "Y's_neighbours_Å": "H 1.02, H 1.02, Se 1.87", "gap_at_Γ_eV": {"r²SCAN+rVV10": 1.05, "PBE0-D3(BJ)": 2.18}}, "atoms_about_M_at_the_top_Å": "Se(M) 0.00 0.00 0.00; N(Y) -0.60 -0.37 1.74; Ge 1.79 -1.52 -0.39; H 0.00 0.12 2.41; H -0.53 -1.37 1.94; H(H) -1.92 -1.84 0.19; Se(X) -2.51 -3.04 -0.45; Ge -3.19 -3.97 1.57", "rates": {"25 °C": {"log10_prefactor_per_s": 13.3, "log10_rate_once_there_per_s": -9.7, "log10_rate_at_1_bar_per_s": -9.7, "its_range_over_the_methods": [-12.1, -9.3], "free_energy_of_reaction_eV": 1.21}, "400 °C": {"log10_prefactor_per_s": 12.3, "log10_rate_once_there_per_s": 2.1, "log10_rate_at_1_bar_per_s": -0.7, "its_range_over_the_methods": [-2.3, -0.5], "free_energy_of_reaction_eV": 1.73}, "900 °C": {"log10_prefactor_per_s": 12.0, "log10_rate_once_there_per_s": 6.1, "log10_rate_at_1_bar_per_s": 2.2, "its_range_over_the_methods": [1.2, 2.3], "free_energy_of_reaction_eV": 2.35}}}, "doubts": ["Some of these results are doubtful; see the notes after them."], "notes_on_the_results": {"doubts": ["The path's stretches weren't all joined by saddles' own descents, so it may have a further hump.", "With the final settings the products lie 0.00 eV under the top, so they would hardly last, and this top doesn't count as the lowest."]}}, {"cell": 4, "atoms_M_and_X": [67, 96], "chosen_for": "being typical", "outcome": "The path has 2 saddles. The barrier counts from another minimum of the molecule's, which lies 0.57 eV under the path's start. The products' lowest form is 0.11 eV under the path's own end.", "over_the_free_gas_and_the_bare_film_eV": {"before the top": {"r²SCAN+rVV10": -0.42, "r²SCAN": -0.19, "rev-vdW-DF2": -0.38, "PBE0-D3(BJ)": -0.42}, "top": {"r²SCAN+rVV10": 1.36, "r²SCAN": 1.59, "rev-vdW-DF2": 1.41, "PBE0-D3(BJ)": 1.31}, "products": {"r²SCAN+rVV10": 1.18, "r²SCAN": 1.41, "rev-vdW-DF2": 1.24, "PBE0-D3(BJ)": 1.15}}, "barrier_eV": {"r²SCAN+rVV10": 1.78, "r²SCAN": 1.78, "rev-vdW-DF2": 1.79, "PBE0-D3(BJ)": 1.72}, "r²SCAN+rVV10": {"zero-point_energies_to_add_eV": {"before the top": 0.08, "top": -0.02, "products": -0.01}, "top's_imaginary_wavenumber_with_the_rest_of_the_film_held_per_cm": 174, "each_step's_start,_saddle_and_end_over_the_path's_start,_at_the_search's_settings,_eV": [[0.0, 0.85, 0.54], [0.54, 1.21, 1.15]], "bare_film": {"M's_neighbours_Å": "Ge 2.39, Se 2.40", "X's_neighbours_Å": "Ge 2.36, Se 2.40", "angles_at_X_from_M_degrees": [94], "distances_Å": {"M–X": 2.4}, "Bader_charges": {"M": -0.17, "X": -0.29}, "gap_at_Γ_eV": {"r²SCAN+rVV10": 1.17, "PBE0-D3(BJ)": 2.36}}, "before the top": {"distances_Å": {"M–X": 2.4, "M–Y": 5.82, "Y–H": 1.02, "X–H": 4.92}, "Bader_charges": {"M": -0.16, "X": -0.3, "Y": -1.17, "H": 0.41}, "Y's_neighbours_Å": "H 1.02, H 1.02, H 1.02", "gap_at_Γ_eV": {"r²SCAN+rVV10": 1.16, "PBE0-D3(BJ)": 2.35}}, "top": {"distances_Å": {"M–X": 3.83, "M–Y": 1.88, "Y–H": 1.84, "X–H": 1.5}, "Bader_charges": {"M": 0.12, "X": -0.28, "Y": -1.16, "H": 0.09}, "gap_at_Γ_eV": {"r²SCAN+rVV10": 1.15, "PBE0-D3(BJ)": 2.34}}, "products": {"distances_Å": {"M–X": 3.31, "M–Y": 1.86, "Y–H": 4.69, "X–H": 1.48}, "Bader_charges": {"M": 0.12, "X": -0.18, "Y": -1.14, "H": -0.04}, "Y's_neighbours_Å": "H 1.02, H 1.03, Se 1.86", "gap_at_Γ_eV": {"r²SCAN+rVV10": 1.15, "PBE0-D3(BJ)": 2.34}}, "atoms_about_M_at_the_top_Å": "Se(M) 0.00 0.00 0.00; N(Y) -0.43 -0.99 -1.54; H 0.13 -0.58 -2.29; Ge 1.30 -1.68 1.07; H -1.40 -0.75 -1.77; H(H) -1.11 -2.50 -0.73; Se(X) -2.39 -2.98 -0.13; Ge -1.78 -3.17 2.11", "rates": {"25 °C": {"log10_prefactor_per_s": 13.9, "log10_rate_once_there_per_s": -16.2, "log10_rate_at_1_bar_per_s": -17.4, "its_range_over_the_methods": [-21.3, -16.6], "free_energy_of_reaction_eV": 1.59}, "400 °C": {"log10_prefactor_per_s": 12.8, "log10_rate_once_there_per_s": -0.5, "log10_rate_at_1_bar_per_s": -5.0, "its_range_over_the_methods": [-6.7, -4.6], "free_energy_of_reaction_eV": 2.15}, "900 °C": {"log10_prefactor_per_s": 12.5, "log10_rate_once_there_per_s": 4.8, "log10_rate_at_1_bar_per_s": -0.5, "its_range_over_the_methods": [-1.5, -0.3], "free_energy_of_reaction_eV": 2.83}}}, "doubts": ["Some of these results are doubtful; see the notes after them."], "notes_on_the_results": {"doubts": ["The path's stretches weren't all joined by saddles' own descents, so it may have a further hump.", "The path's own end is only 0.06 eV under its top, so the way on to the products' lowest form may pass higher."]}}, {"cell": 4, "atoms_M_and_X": [74, 43], "chosen_for": "being typical", "outcome": "The path has one saddle. The barrier counts from another minimum of the molecule's, which lies 0.54 eV under the path's start.", "over_the_free_gas_and_the_bare_film_eV": {"before the top": {"r²SCAN+rVV10": 0.2, "r²SCAN": 0.45, "rev-vdW-DF2": 0.12, "PBE0-D3(BJ)": 0.3}, "top": {"r²SCAN+rVV10": 1.35, "r²SCAN": 1.58, "rev-vdW-DF2": 1.27, "PBE0-D3(BJ)": 1.4}, "products": {"r²SCAN+rVV10": 1.19, "r²SCAN": 1.41, "rev-vdW-DF2": 1.17, "PBE0-D3(BJ)": 1.18}}, "barrier_eV": {"r²SCAN+rVV10": 1.15, "r²SCAN": 1.14, "rev-vdW-DF2": 1.15, "PBE0-D3(BJ)": 1.09}, "r²SCAN+rVV10": {"zero-point_energies_to_add_eV": {"before the top": 0.07, "top": -0.06, "products": -0.02}, "top's_imaginary_wavenumber_with_the_rest_of_the_film_held_per_cm": 559, "bare_film": {"M's_neighbours_Å": "Se 2.34, Ge 2.38", "X's_neighbours_Å": "Se 2.34, Ge 2.43", "angles_at_X_from_M_degrees": [105], "distances_Å": {"M–X": 2.34}, "Bader_charges": {"M": -0.2, "X": -0.25}, "gap_at_Γ_eV": {"r²SCAN+rVV10": 1.17, "PBE0-D3(BJ)": 2.36}}, "before the top": {"distances_Å": {"M–X": 2.31, "M–Y": 5.42, "Y–H": 1.02, "X–H": 3.51}, "Bader_charges": {"M": -0.21, "X": -0.23, "Y": -1.2, "H": 0.41}, "Y's_neighbours_Å": "H 1.02, H 1.02, H 1.02", "gap_at_Γ_eV": {"r²SCAN+rVV10": 0.95, "PBE0-D3(BJ)": 2.07}}, "top": {"distances_Å": {"M–X": 3.11, "M–Y": 1.88, "Y–H": 1.52, "X–H": 1.62}, "Bader_charges": {"M": 0.15, "X": -0.43, "Y": -1.16, "H": 0.23}, "gap_at_Γ_eV": {"r²SCAN+rVV10": 0.98, "PBE0-D3(BJ)": 2.09}}, "products": {"distances_Å": {"M–X": 3.22, "M–Y": 1.84, "Y–H": 3.3, "X–H": 1.48}, "Bader_charges": {"M": 0.18, "X": -0.18, "Y": -1.15, "H": -0.03}, "Y's_neighbours_Å": "H 1.02, H 1.02, Se 1.84", "gap_at_Γ_eV": {"r²SCAN+rVV10": 1.07, "PBE0-D3(BJ)": 2.19}}, "atoms_about_M_at_the_top_Å": "Se(M) 0.00 0.00 0.00; N(Y) -0.10 0.14 -1.87; H(H) 0.95 1.23 -1.81; Ge -1.28 -1.87 0.84; H 0.14 -0.76 -2.31; H -1.04 0.44 -2.16; Se(X) 2.05 2.11 -1.01; Ge 3.61 0.42 -1.43", "rates": {"25 °C": {"log10_prefactor_per_s": 14.2, "log10_rate_once_there_per_s": -5.2, "log10_rate_at_1_bar_per_s": -16.8, "its_range_over_the_methods": [-20.8, -15.5], "free_energy_of_reaction_eV": 1.58}, "400 °C": {"log10_prefactor_per_s": 12.7, "log10_rate_once_there_per_s": 4.1, "log10_rate_at_1_bar_per_s": -4.9, "its_range_over_the_methods": [-6.6, -4.3], "free_energy_of_reaction_eV": 2.11}, "900 °C": {"log10_prefactor_per_s": 12.3, "log10_rate_once_there_per_s": 7.3, "log10_rate_at_1_bar_per_s": -0.5, "its_range_over_the_methods": [-1.5, -0.2], "free_energy_of_reaction_eV": 2.76}}}, "doubts": ["Some of these results are doubtful; see the notes after them."], "notes_on_the_results": {"doubts": ["With the gas taken from the path's start, the film relaxes to a form 0.52 eV over its first, so energies over the bare film may be too high by as much, and the barrier off by as much."]}}], "run_times": ["r²SCAN+rVV10 relaxation of the film alone, in VASP, 5 runs (102 atoms): 829 to 2,407 s each on 16 vCPUs (AMD EPYC, Intel Xeon).", "a search for the reaction's paths with the learned potential PET-MAD and D3(BJ), 5 runs (106 atoms): 1,783 to 9,681 s each on 8 vCPUs (Intel Xeon).", "r²SCAN+rVV10 search for the saddle and its two sides, in VASP, with the learned potential PET-MAD choosing the steps, 9 runs (106 atoms): 9,646 to 29,125 s each on 16 vCPUs (AMD EPYC, Intel Xeon).", "r²SCAN+rVV10 relaxation of the products, in VASP, with the learned potential PET-MAD choosing the steps, 7 runs (106 atoms): 630 to 4,365 s each on 16 vCPUs (AMD EPYC, Intel Xeon).", "r²SCAN+rVV10 relaxation of the film once the gas is taken out, in VASP, with the learned potential PET-MAD choosing the steps, 6 runs (102 atoms): 554 to 3,043 s each on 16 vCPUs (AMD EPYC, Intel Xeon).", "a search for the molecule's other poses with the learned potential PET-MAD and D3(BJ), 4 runs (106 atoms): 74 to 161 s each on 4 vCPUs (AMD EPYC).", "single points in r²SCAN+rVV10, then rev-vdW-DF2, then r²SCAN, then PBE0-D3(BJ), in VASP, 17 runs (4 to 106 atoms): 165 to 8,147 s each on 16 vCPUs (AMD EPYC, Intel Xeon).", "r²SCAN+rVV10 vibrations of the reacting atoms, by finite differences, in VASP, 18 runs (102 to 106 atoms): 1,970 to 8,378 s each on 16 vCPUs (AMD EPYC, Intel Xeon).", "r²SCAN+rVV10 single points with no spin, opposed spins and as a triplet, in VASP, 9 runs (106 atoms): 1,460 to 3,392 s each on 16 vCPUs (AMD EPYC, Intel Xeon).", "r²SCAN+rVV10 relaxation of the intact molecule, in VASP, with the learned potential PET-MAD choosing the steps (106 atoms): 443 s on 16 vCPUs (AMD EPYC).", "r²SCAN+rVV10 relaxation and vibrations of the free gas, in VASP (4 atoms): 650 s on 16 vCPUs (Intel Xeon)."]}